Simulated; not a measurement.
{"formula": "CoSi", "space_group": "P2_13", "property": "barrier to an atom's migration", "of": {"atom": "Co", "mechanism": "interstitial", "path": "the easiest"}, "method": {"name": "r²SCAN in a supercell, on paths from nudged elastic bands in the learned potential PET-MAD", "program": "The DFT code, with UPET 0.3.1 and ASE 3.30 for the paths"}, "notes": ["The barrier is the least energy, above the lowest form of one isolated interstitial, at which the hops that were found join into an endless path. The energy to make the interstitial, its binding to other defects, and zero-point motion are left out.", "The supercell has 64 atoms and repeats every 8.8 Å, with the crystal's lattice held. The interstitial is neutral, since the crystal is a metal.", "The potential's own values, the hops' lengths and the size corrections come from structures that the learned potential PET-MAD relaxed and DFT didn't. The potential was trained on r²SCAN.", "Each energy has its own size correction, for the strain between the defect and its periodic copies, which the potential finds in a cell of 256 atoms.", "Fixed settings of the search for hops, unless a run says otherwise: BFGS relaxes the defect's forms to 0.015 eV/Å or for 150 steps, whichever comes first. A band starts with 5 to 9 images between its ends, and has springs of 1 eV/Å² and the improved tangent. FIRE moves it to 0.3 eV/Å or for 25 steps, and then, with its top image climbing and looser limits for the others, to 0.04 eV/Å or for 80 steps. A band that passes a resting place is split there. A top image that hasn't settled is then moved on its own, by BFGS. A hop is given up if its ends relax to other places, if over 0.12 eV/Å is left on its top image, or if an atom jumps over 2.2 Å between images. In a larger cell BFGS relaxes each form and saddle to 0.01 eV/Å or for 110 steps, with a saddle kept from moving along its band. Any band still running 120 minutes into the search is stopped, and so is any relaxation at 180 minutes.", "Fixed settings of DFT's correction of a hop: it takes up to 10 quasi-Newton steps, which start from the potential's force constants and move no atom over 0.2 Å. They end once the next is predicted to change the energy by under 0.02 eV, or 0.06 after the last that is allowed, and that change is added. A saddle whose first forces reach 0.15 eV/Å (rms) is also tested by a step off it."], "caution": "Some of these results are doubtful; see the notes after them.", "values": {"barrier_eV": 1.29, "path_crosses_the_crystal": "in all three directions", "hops_calculated_in_DFT": [{"between": "two like interstitial sites", "length_Å": 2.69, "saddle_above_the_lowest_form_eV": 1.29}], "neighbours_of_the_moving_atom": {"at_the_limiting_saddle": "3 Si at 1.97 to 2.27 Å and 2 Co at 2.12 to 2.24 Å", "nearest_other_atom_there": "Co at 2.48 Å"}, "size_correction_in_the_barrier_eV": -0.03, "by_the_learned_potential_alone": {"barrier_eV": 1.11, "energies_along_the_limiting_hop_without_size_correction_eV": [0.0, 0.53, 1.14, 0.79, 0.39, 0.36, 0.0], "limiting_hop_bows_by_Å": 0.3}}, "structure": {"cell": {"a": 4.383}, "sites": [["Co", "4a", 0.1043, 0.1043, 0.1043], ["Si", "4a", 0.4065, 0.4065, 0.4065]], "relaxed_in": "r²SCAN", "starting_structure": "a measured one from the Crystallography Open Database"}, "ground_state": {"method": "r²SCAN", "program": "dft", "energy_above_hull_meV_per_atom": 0, "magnetic_order": "none"}, "notes_on_the_results": {"notes": ["As the potential relaxes it, without DFT, the interstitial is at (0.14, 0.36, 0.64), with 3 Si at 1.99 Å and 4 Co at 2.16 to 2.43 Å.", "On the potential's interstitial and saddle, r²SCAN found forces of 0.12 eV/Å (rms). Relaxing them in r²SCAN moved atoms by up to 0.04 Å. That took 1 step for the interstitial and 1 step for the saddle.", "In the supercell the potential has 1.14 eV for the saddle that limits its own easiest path, and on the same structures, with no atom moved, a second potential, PET-OMat, has 1.14 eV.", "The search follows a limited number of forms and hops, and can miss a lower path. Of 6 candidate hops, 5 were followed to a saddle, and 2 of those proved to be several hops in a row.", "The remaining notes are on the crystal's structure and ground state.", "Learned potentials relaxed some other structures of this formula and put them higher, and DFT didn't calculate them, so one may still be lower."]}, "run_times": {"this_property": ["The learned potential PET-MAD, relaxations and nudged elastic bands for an interstitial's hops (65 atoms, at least 5 paths, minima and saddles relaxed again with 257 atoms): 5.3 min on 16 vCPUs (Intel Xeon).", "The learned potential PET-MAD, finite-difference Hessian to precondition DFT's steps, 2 runs (65 atoms): 45 to 51 s each on 4 vCPUs (Intel Xeon).", "r²SCAN single point, 4 runs (65 atoms, 5×5×5 k-mesh): 1.9 to 6.8 min each on 16 vCPUs, summing to 21 min.", "Together these used 7.1 vCPU-hours."]}}